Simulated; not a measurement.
{"formula": "Sb2O2(CO3)", "space_group": "Cm", "property": "relaxed structure and formation energy", "method": {"name": "r²SCAN+rVV10", "program": "dft", "known_error": "On layered crystals in our tests, it missed measured formation enthalpies by 0.08 eV per atom and volumes by 1.9% on average. Its competing phases and elements may have used any of our builds. Put on one zero, their energies agreed within 0.13 meV per atom in nine of ten, but about one magnetic run in fifty ended in another state."}, "notes": ["The values with spin–orbit coupling rest on a further run, with no atom moved. All the others leave it out.", "The hull is built from a list of measured and predicted phases of these elements, in the same method. Most of those were relaxed by a learned potential and then loosely by DFT, which in a few left the potential's cell as it was.", "A label such as O1 counts that element's sites, in the structure's order.", "Our list of phases has no other structure of this formula, so none was compared.", "The gap in r²SCAN+rVV10 is typically 20 to 30% too narrow, by our tests."], "values": {"formation_energy_eV_per_atom": -1.381, "energy_above_hull_meV_per_atom": 57, "cohesive_energy_eV_per_atom": 4.82, "band_gap_eV": 2.81, "gap_is_direct": false, "least_direct_gap_eV": 3.09, "density_g_per_cm3": 4.94, "volume_Å3_per_atom": 14.09, "magnetic_order": "none", "formation_energy_with_spin_orbit_eV_per_atom": -1.372, "band_gap_with_spin_orbit_eV": 2.79, "least_direct_gap_with_spin_orbit_eV": 3.08, "dimensions_of_bonding": 2, "is_polar": true, "nearest_neighbours_Å": {"C–O": 1.25, "Sb–O": 1.94}, "neighbours": {"Sb": "4 O (3 at 1.94 to 2.09 and 1 at 2.75 Å) [SbO₃ trigonal pyramid; 1 more O at 2.99 Å]", "C": "3 O (1 at 1.25 and 2 at 1.30 Å)", "O1": "1 C at 1.25 Å and 2 Sb at 2.75 Å", "O2": "1 C at 1.30 Å and 1 Sb at 2.09 Å (C–O–Sb 139°)", "O3": "2 Sb at 1.94 and 1.99 Å (133° apart)"}, "shortest_distances_of_other_pairs_Å": {"Sb–Sb": 3.61}, "lowest_mixture_of_other_formulas": [{"formula": "SbO2", "space_group": "C2/c", "share_of_atoms": 0.75, "formation_energy_eV_per_atom": -1.571, "structure_is_from": "the Materials Project"}, {"formula": "CO2", "space_group": "Pa-3", "share_of_atoms": 0.188, "formation_energy_eV_per_atom": -1.384, "structure_is_from": "the Materials Project"}, {"formula": "C", "share_of_atoms": 0.062}], "energy_above_that_mixture_meV_per_atom": 57}, "structure": {"cell": {"a": 5.548, "b": 12.503, "c": 4.148, "beta": 128.42}, "sites": [["Sb", "4b", 0, 0.1573, 0], ["C", "2a", 0.4412, 0, 0.759], ["O", "2a", 0.7044, 0, 0.0999], ["O", "4b", 0.3082, 0.0911, 0.5891], ["O", "4b", 0.3671, 0.2503, 0.2397]], "relaxed_in": "r²SCAN+rVV10", "before_relaxation": {"source": "a calculated one from the Alexandria database", "space_group": "Cm", "cell": {"a": 5.681, "b": 12.954, "c": 4.317, "beta": 127.62}, "sites": [["Sb", "4b", 0, 0.1613, 0], ["C", "2a", 0.4303, 0, 0.6979], ["O", "2a", 0.6991, 0, 0.0021], ["O", "4b", 0.2946, 0.0888, 0.5517], ["O", "4b", 0.3613, 0.2535, 0.237]]}}, "notes_on_the_results": {"notes": ["DFT reaches this structure both by itself and after a learned potential has taken the relaxation's first steps. No distortion of lower symmetry was looked for, except any that an order of spins or orbitals brings, so the crystal may be unstable against one.", "Through its 4 O, Sb shares corners with 3 Sb (Sb–O–Sb 91 to 133°) and 2 C. Through its 3 O, C shares corners with 4 Sb.", "The strongest bonds, judged by their lengths, form layers, and the shortest contact between those is Sb–O at 2.75 Å. The longer bonds between the layers would make it count as three-dimensional if all were about 0.1 Å shorter, so calling it layered says little about how firmly the layers hold.", "The formation energy is relative to rhombohedral Sb, graphite and O₂ molecules.", "No moments survive from a start with parallel spins.", "The band gap is indirect, from a point near k = (0.46, 0, −0.25) to Γ. The least direct gap lies at Γ. Here k is in the reciprocal axes of the conventional cell."]}, "run_times": {"relaxation_and_ground_state": ["The learned potential PET-MAD, first guess at the structure, which DFT may not use (8 atoms): 13 s on 4 vCPUs (AMD EPYC).", "r²SCAN+rVV10 single point, 3 runs (8 atoms): from 7 s (63 k-points) to 12 s (90 k-points, spin-polarised) on 4 vCPUs (AMD EPYC), summing to 30 s.", "r²SCAN+rVV10 relaxation, 3 runs (8 atoms): from 14 s (90 k-points, 10 steps) to 20 s (63 k-points, 5 steps) on 4 vCPUs (AMD EPYC), summing to 49 s.", "r²SCAN+rVV10 relaxation (8 atoms, 320 k-points, 2 steps): 7 s on 16 vCPUs (AMD EPYC).", "r²SCAN+rVV10 single point with band energies (8 atoms, 90 k-points, bands at 155 k-points): 9 s on 16 vCPUs (AMD EPYC).", "r²SCAN+rVV10 single point with band energies, 2 runs (8 atoms, 90 k-points): 9 s (bands at 16 k-points) and 11 s (bands at 15 k-points) on 4 vCPUs (AMD EPYC).", "r²SCAN+rVV10+SOC single point with band energies (8 atoms, 63 k-points, bands at 12 k-points): 6 s on 16 vCPUs (AMD EPYC).", "Together these used 13 vCPU-minutes."]}}